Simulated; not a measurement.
{"material": "amorphous SiO₂/largely crystalline HfO₂ with an oxide layer of 75% Al and 25% Nb", "family": "dipole layers between amorphous silica and largely crystalline hafnia", "design": {"dopant": "Nb", "codopant": "Al", "share": 75}, "added_cations_1e14_per_cm2": {"Al": 5.44, "Nb": 1.81}, "method": "Learned potentials made this structure. NEP89 quenched the two films, and PET-MAD relaxed them, and then, with every mass set to 25 u, melted the middle of the stack at 5000 K, held it at 3200 K for 4.5 ps, cooled it to 1400 K in 9 ps and then to 100 K, and relaxed it. r²SCAN at 500 eV (PAW, Γ point, dipole correction) then relaxed it for up to 12 steps, towards 0.12 eV/Å. Atoms tagged 0 stayed where the potentials put them, and those tagged 2 moved as one body. The undoped stacks' and crystalline oxides' values were calculated beforehand in the DFT code, with the same PAW files. A threshold shift is the vacuum step of a blank, which is the same stack with a layer of HfO₂, less this stack's.", "check_against_measurements": "This method missed its check: for six elements, differences between mean shifts were 0.32 V off, where 0.25 was allowed and predicting no change gives 0.44. That supports a large change's direction, and not its size. The other quantities are unchecked. Measured with Al alone, in other stacks: +40 mV for each 10¹⁴/cm² (Suarez-Segovia et al., IEEE Electron Device Letters), and +0.12 V for 0.56 nm of its oxide (Zheng et al., IEEE Transactions on Electron Devices, 2022). No measured shift was compared for Nb.", "limits": "There is no silicon channel, gate metal or fixed charge, and the layer was put at the interface by hand. The potentials have no explicit long-range electrostatics. PET-MAD's energies favour large dipoles more than r²SCAN's do, so it probably exaggerates differences between layers. The slab's free faces can set its gap. The melt's height is fixed by an assumed volume for each oxide, which the added thickness mostly repeats.", "note": "This is one small glass. Its step scatters from glass to glass by 0.6 to 1.2 V, depending on the layer, so only the mean of many is a prediction. A state's shares are as the DFT code divides it among the atoms, and another division would give other shares.", "zero_of_the_shifts": "The blank only adds HfO₂ to HfO₂, which should shift nothing, yet its vacuum step lies 0.26 ± 0.05 V from that of the stack with no layer, for an unknown cause. So the zero of these shifts is unsure by about that much, and those from the blank were mostly more negative than the measured ones.", "threshold_shift_of_all_cells_V": {"mean": 0.291, "standard_error": 0.074, "cells": 128, "mean_from_the_stack_with_no_layer": 0.556}, "r2SCAN": {"vacuum_step_hafnia_less_silica_eV": -1.65, "slab_gap_eV": 3.272, "highest_filled_state_shares": {"O": 0.93, "Si": 0.0, "Hf": 0.06, "Nb": 0.0, "Al": 0.0}, "lowest_empty_state_shares": {"O": 0.33, "Si": 0.01, "Hf": 0.04, "Nb": 0.62, "Al": 0.01}, "threshold_shift_V": -0.273, "largest_force_left_eV_per_angstrom": 0.08, "dopants": {"Al": {"effective_coordination_number": 4.16, "oxygen_bond_angstrom": 1.798, "share_of_its_oxygens_on_Si": 0.42, "share_of_its_oxygens_on_Hf": 0.54}, "Nb": {"effective_coordination_number": 4.36, "oxygen_bond_angstrom": 1.917, "share_of_its_oxygens_on_Si": 0.2, "share_of_its_oxygens_on_Hf": 0.6}}, "Si_O_Si_bridges": 41, "oxygens_on_one_Si": 14, "O_O_bonds": 0}, "structure_from_the_learned_potentials": {"cell_angstrom": [10.5, 10.5, 29.0], "elements": "O O O O O Si O Si O O O O Si O Si O Si O Si O O O O Si O Si Si Si O Si O O O Si O Si Si O Si Si O O Si O O Si O Si O O O O O O O Si Si O O O O Si O O O O O O Si O O Si O O O O Hf O Hf Hf Hf Hf O O O O O O O Hf O O O O O O Hf O Hf Hf O O O O O O Hf O O O O Hf O Hf O O O Hf O Hf O O O O Hf O O O O O Hf Hf Hf O O Hf Hf O O Hf O Hf Hf Hf O O O O Nb Al O Al Al O O O O Al Nb Al O O O Al O O", "tags": "1110100010101001100111111110100100011111110100100011001110100000010000101121112222212122212111212212111121221121212122222211221222121111121121121111111111111111111111", "positions_angstrom": [[5.912, 9.171, 9.79], [2.443, 7.664, 9.975], [5.346, 6.78, 10.81], [7.817, 4.798, 8.152], [10.131, 3.859, 12.425], [1.522, 1.25, 6.401], [5.402, 3.393, 7.895], [4.64, 0.647, 6.532], [5.534, 10.126, 12.832], [2.52, 8.545, 5.581], [4.23, 4.535, 9.982], [1.077, 5.396, 6.882], [4.969, 0.025, 9.592], [9.558, 6.74, 8.113], [8.636, 4.002, 6.996], [9.646, 0.768, 9.647], [2.553, 7.501, 11.574], [3.071, 0.876, 6.287], [10.462, 2.067, 8.755], [3.39, 8.68, 12.313], [1.071, 7.427, 12.116], [7.616, 7.0, 9.668], [4.09, 7.611, 18.138], [9.35, 6.238, 14.732], [1.808, 2.968, 19.302], [10.402, 8.263, 12.781], [3.958, 9.948, 13.134], [1.106, 8.886, 6.298], [10.434, 4.976, 14.916], [4.436, 5.568, 5.9], [0.708, 10.421, 5.838], [0.205, 3.009, 10.052], [4.964, 9.688, 5.899], [10.241, 6.297, 6.694], [1.336, 2.779, 5.796], [7.076, 9.632, 12.907], [4.528, 5.485, 11.284], [7.859, 0.366, 11.915], [5.255, 3.694, 13.773], [9.458, 0.268, 11.218], [3.134, 6.033, 11.877], [9.341, 5.173, 10.331], [2.011, 4.146, 6.428], [9.773, 9.206, 11.602], [1.316, 8.785, 7.925], [4.153, 4.334, 8.38], [3.732, 3.311, 14.344], [5.995, 3.208, 6.371], [0.04, 7.7, 5.916], [4.352, 5.691, 7.521], [9.438, 7.125, 13.381], [8.082, 2.88, 10.985], [7.597, 3.036, 6.265], [9.241, 5.176, 6.026], [3.357, 10.048, 9.647], [9.481, 3.697, 10.963], [6.533, 7.84, 10.523], [9.753, 3.099, 7.737], [7.152, 8.31, 11.968], [5.626, 4.54, 5.506], [3.855, 8.33, 7.82], [4.02, 8.399, 6.19], [4.667, 7.1, 5.454], [5.421, 1.825, 5.767], [1.115, 1.322, 7.946], [5.51, 1.18, 10.581], [2.792, 3.655, 7.781], [5.012, 0.698, 8.117], [2.661, 8.774, 8.842], [3.067, 4.83, 5.386], [6.136, 2.491, 13.182], [8.626, 5.834, 9.082], [3.871, 10.271, 17.951], [7.814, 0.556, 17.832], [2.204, 2.006, 23.613], [5.613, 4.354, 15.323], [4.136, 9.104, 19.607], [9.203, 5.639, 19.743], [7.454, 8.403, 23.186], [2.202, 5.817, 22.09], [0.453, 8.404, 23.188], [0.454, 3.153, 23.188], [7.454, 6.93, 21.798], [9.146, 0.336, 20.007], [0.453, 9.655, 21.603], [4.499, 1.899, 16.289], [0.454, 1.682, 21.798], [5.704, 7.258, 23.612], [0.454, 4.405, 21.605], [4.471, 8.625, 16.358], [9.201, 9.697, 23.559], [2.18, 8.227, 19.649], [2.206, 5.523, 19.837], [3.117, 0.834, 13.008], [9.202, 2.006, 23.612], [5.79, 0.318, 19.802], [3.954, 8.403, 23.189], [7.452, 1.681, 21.798], [2.943, 1.381, 14.935], [5.703, 5.817, 22.09], [9.767, 7.2, 15.987], [4.138, 2.29, 18.861], [5.624, 5.09, 19.899], [7.891, 5.652, 14.846], [2.203, 7.257, 23.614], [0.471, 8.162, 17.874], [5.702, 0.568, 22.087], [9.203, 7.256, 23.613], [5.928, 8.284, 19.821], [6.622, 2.959, 18.229], [3.951, 4.403, 21.607], [0.443, 9.489, 19.556], [7.453, 9.654, 21.602], [2.248, 6.892, 18.088], [3.951, 9.653, 21.605], [3.742, 4.883, 17.518], [2.201, 9.698, 23.562], [2.202, 0.568, 22.088], [0.454, 6.931, 21.799], [9.203, 0.568, 22.087], [5.703, 2.007, 23.613], [5.702, 4.449, 23.564], [7.8, 8.435, 17.559], [9.21, 3.045, 19.347], [7.453, 3.153, 23.188], [3.953, 1.681, 21.799], [0.622, 5.13, 17.627], [3.953, 6.93, 21.802], [7.451, 4.404, 21.605], [2.2, 4.448, 23.565], [7.422, 4.383, 19.262], [9.203, 5.817, 22.089], [7.482, 9.45, 19.454], [2.282, 2.928, 16.592], [7.552, 5.617, 17.592], [2.388, 1.282, 18.246], [3.836, 4.176, 19.414], [9.203, 4.446, 23.561], [2.254, 0.252, 19.996], [5.697, 1.199, 17.891], [5.704, 9.699, 23.561], [0.347, 4.248, 19.52], [9.112, 7.038, 18.003], [3.953, 3.152, 23.189], [0.563, 9.068, 14.061], [2.366, 7.892, 16.254], [1.088, 2.405, 14.527], [9.812, 2.631, 16.888], [0.687, 9.136, 15.944], [4.074, 3.687, 16.203], [3.816, 9.812, 14.766], [9.273, 1.446, 18.48], [0.383, 2.462, 12.988], [9.213, 8.291, 19.67], [5.576, 7.16, 15.812], [7.638, 9.58, 14.396], [5.978, 10.014, 16.58], [6.602, 5.761, 15.975], [0.536, 3.679, 16.143], [7.742, 9.74, 16.25], [5.227, 4.758, 12.545], [10.425, 1.067, 12.197], [0.395, 0.626, 18.322], [6.745, 1.887, 11.619], [9.566, 9.914, 16.183], [1.803, 0.207, 16.225]]}, "structure_after_r2SCAN": {"cell_angstrom": [10.5, 10.5, 29.0], "elements": "O O O O O Si O Si O O O O Si O Si O Si O Si O O O O Si O Si Si Si O Si O O O Si O Si Si O Si Si O O Si O O Si O Si O O O O O O O Si Si O O O O Si O O O O O O Si O O Si O O O O Hf O Hf Hf Hf Hf O O O O O O O Hf O O O O O O Hf O Hf Hf O O O O O O Hf O O O O Hf O Hf O O O Hf O Hf O O O O Hf O O O O O Hf Hf Hf O O Hf Hf O O Hf O Hf Hf Hf O O O O Nb Al O Al Al O O O O Al Nb Al O O O Al O O", "tags": "1110100010101001100111111110100100011111110100100011001110100000010000101121112222212122212111212212111121221121212122222211221222121111121121121111111111111111111111", "positions_angstrom": [[5.886, 9.163, 9.719], [2.49, 7.576, 9.887], [5.281, 6.783, 10.701], [7.817, 4.798, 8.152], [9.841, 3.689, 12.406], [1.522, 1.25, 6.401], [5.402, 3.393, 7.895], [4.64, 0.647, 6.532], [5.508, 10.042, 12.623], [2.52, 8.545, 5.581], [4.217, 4.487, 9.974], [1.077, 5.396, 6.882], [4.932, 0.008, 9.564], [9.558, 6.74, 8.113], [8.636, 4.002, 6.996], [9.597, 0.765, 9.511], [2.528, 7.383, 11.479], [3.071, 0.876, 6.287], [10.462, 2.067, 8.755], [3.325, 8.586, 12.206], [1.01, 7.267, 11.901], [7.577, 6.982, 9.593], [4.096, 7.551, 17.796], [9.334, 6.146, 14.431], [1.806, 2.904, 18.981], [10.338, 8.148, 12.5], [3.93, 9.897, 12.902], [1.106, 8.886, 6.298], [10.505, 4.968, 14.582], [4.436, 5.568, 5.9], [0.708, 10.421, 5.838], [0.169, 2.979, 10.085], [4.964, 9.688, 5.899], [10.241, 6.297, 6.694], [1.336, 2.779, 5.796], [7.055, 9.6, 12.713], [4.546, 5.465, 11.23], [7.833, 0.314, 11.714], [5.301, 3.648, 13.602], [9.422, 0.17, 11.034], [3.15, 5.953, 11.864], [9.333, 5.173, 10.333], [2.011, 4.146, 6.428], [9.729, 9.092, 11.312], [1.316, 8.785, 7.925], [4.153, 4.334, 8.38], [3.739, 3.307, 14.069], [5.995, 3.208, 6.371], [0.04, 7.7, 5.916], [4.352, 5.691, 7.521], [9.338, 7.039, 13.084], [7.962, 2.869, 10.732], [7.597, 3.036, 6.265], [9.241, 5.176, 6.026], [3.323, 10.044, 9.652], [9.351, 3.662, 10.884], [6.488, 7.816, 10.421], [9.753, 3.099, 7.737], [7.147, 8.246, 11.848], [5.626, 4.54, 5.506], [3.855, 8.33, 7.82], [4.02, 8.399, 6.19], [4.667, 7.1, 5.454], [5.421, 1.825, 5.767], [1.115, 1.322, 7.946], [5.433, 1.173, 10.54], [2.792, 3.655, 7.781], [5.012, 0.698, 8.117], [2.661, 8.774, 8.842], [3.067, 4.83, 5.386], [6.182, 2.43, 13.051], [8.626, 5.834, 9.082], [3.845, 10.218, 17.601], [7.817, 0.52, 17.463], [2.191, 1.925, 23.248], [5.623, 4.277, 15.145], [4.113, 9.051, 19.249], [9.207, 5.571, 19.406], [7.441, 8.322, 22.821], [2.189, 5.736, 21.726], [0.44, 8.324, 22.824], [0.441, 3.072, 22.823], [7.441, 6.849, 21.433], [9.124, 0.273, 19.639], [0.44, 9.574, 21.239], [4.498, 1.844, 15.961], [0.441, 1.601, 21.434], [5.692, 7.177, 23.247], [0.441, 4.324, 21.241], [4.482, 8.546, 16.034], [9.188, 9.616, 23.195], [2.169, 8.157, 19.297], [2.189, 5.461, 19.5], [3.113, 0.782, 12.71], [9.189, 1.925, 23.247], [5.776, 0.259, 19.442], [3.941, 8.322, 22.825], [7.439, 1.6, 21.433], [2.942, 1.354, 14.628], [5.69, 5.736, 21.725], [9.733, 7.131, 15.669], [4.136, 2.25, 18.501], [5.612, 5.019, 19.547], [7.905, 5.491, 14.572], [2.19, 7.176, 23.25], [0.473, 8.1, 17.526], [5.689, 0.487, 21.723], [9.19, 7.175, 23.249], [5.91, 8.228, 19.472], [6.624, 2.909, 17.876], [3.938, 4.322, 21.242], [0.431, 9.424, 19.197], [7.44, 9.573, 21.238], [2.258, 6.822, 17.742], [3.938, 9.572, 21.24], [3.684, 4.865, 17.208], [2.188, 9.617, 23.198], [2.19, 0.487, 21.724], [0.441, 6.85, 21.434], [9.19, 0.488, 21.722], [5.69, 1.926, 23.248], [5.69, 4.368, 23.2], [7.806, 8.37, 17.242], [9.206, 2.982, 18.994], [7.44, 3.072, 22.824], [3.94, 1.6, 21.435], [0.616, 5.076, 17.293], [3.94, 6.849, 21.437], [7.438, 4.323, 21.24], [2.187, 4.367, 23.2], [7.416, 4.317, 18.92], [9.19, 5.736, 21.725], [7.463, 9.379, 19.108], [2.287, 2.88, 16.292], [7.543, 5.577, 17.285], [2.38, 1.229, 17.907], [3.816, 4.117, 19.089], [9.19, 4.366, 23.197], [2.253, 0.175, 19.637], [5.69, 1.15, 17.542], [5.691, 9.618, 23.197], [0.342, 4.181, 19.171], [9.117, 6.974, 17.68], [3.94, 3.072, 22.825], [0.51, 8.978, 13.75], [2.366, 7.828, 15.917], [1.116, 2.384, 14.217], [9.81, 2.608, 16.53], [0.689, 9.079, 15.626], [4.042, 3.637, 15.939], [3.805, 9.81, 14.528], [9.272, 1.397, 18.126], [0.298, 2.354, 12.749], [9.214, 8.224, 19.338], [5.602, 7.102, 15.449], [7.655, 9.595, 14.174], [5.976, 9.923, 16.31], [6.616, 5.703, 15.689], [0.55, 3.65, 15.804], [7.758, 9.706, 15.987], [5.359, 4.754, 12.418], [10.411, 0.904, 12.04], [0.389, 0.585, 17.988], [6.724, 1.858, 11.468], [9.583, 9.852, 15.907], [1.775, 0.169, 15.883]]}, "run_times": ["melt and quench of 2 cells with the learned potential PET-MAD, 64 runs (166 atoms): 2,433 to 7,485 s each on 4 vCPUs (AMD EPYC, Intel Xeon).", "r²SCAN relaxation, 128 runs (166 atoms): 93 to 1,123 s each on 16 vCPUs (AMD EPYC, Intel Xeon).", "HSE06 single point, 4 runs (166 atoms): 483 to 681 s each on 16 vCPUs (AMD EPYC)."]}